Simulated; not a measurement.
{"formula": "Sr6SnO8", "space_group": "Fm-3m", "property": "point defect", "of": {"defect": "O vacancy", "site": ["O", "24e", 0.2105, 0, 0]}, "method": {"name": "r²SCAN supercell at one k-point, searched from several starting structures in PBEsol, corrected for its size, and set against HSE06's band edges", "program": "VASP 6.6.1, with our DFT code for the band edges and the permittivity, and pydefect 0.10.1 for the correction", "known_error": "Seven anion vacancies' levels were 0.6 eV from measured ones on average; formation energies were 0.5 eV off for Schottky and Frenkel pairs, nearly all in halides, and a like calculation of neutral oxygen vacancies was 0.8 eV off."}, "notes": ["Charges from +2 to 0 were calculated, in a supercell of 60 atoms whose images lie 10.1 Å apart. There, at one mean-value k-point, away from Γ, VASP relaxed seven defect structures with PBEsol, and then, with r²SCAN, the best at each charge that the defect held. A relaxation stops, often at its first step in the second functional, once it is predicted to gain under 4 meV more in the first or 8 meV in the second, and that gain is counted. One that runs out of steps may have up to 50 meV left. The size correction (after Kumagai and Oba) uses a static permittivity of 12.1. Of two sites it is on the one that is lowest at a charge of +2, by 1.41 eV in PBEsol. Its other charges were started only there, and on another site its levels may differ.", "The remaining notes are on the crystal's structure and ground state.", "The gap in r²SCAN is typically 20 to 30% too narrow, by our tests."], "caution": "Some of these results are doubtful; see the notes after them.", "structure": {"cell": {"a": 10.135}, "sites": [["Sr", "24d", 0, 0.25, 0.25], ["Sn", "4a", 0, 0, 0], ["O", "8c", 0.25, 0.25, 0.25], ["O", "24e", 0.2105, 0, 0]], "relaxed_in": "r²SCAN", "starting_structure": "a calculated one, made by putting other elements into a structure from the Materials Project or the Crystallography Open Database and relaxing it with the learned potential PET-OMat"}, "values": {"host_band_gap_eV": 3.97, "stable_charges": [2, 1, 0], "further_charges_may_be_stable": true, "transition_levels": [{"charges": "+2/+1", "above_valence_band_eV": 2.48, "below_conduction_band_eV": 1.49}, {"charges": "+1/0", "above_valence_band_eV": 2.86, "below_conduction_band_eV": 1.11}], "formation_energy_with_fermi_level_at_valence_band_top_eV": {"+2": -3.62, "+1": -1.14, "0": 1.73}, "formation_energy_with_fermi_level_in_mid_gap_eV": 0.35, "growth_for_these_energies": {"favours_the_defect": "most", "chemical_potentials_from_elements_at_0_K_eV": {"O": -3.3}, "in_equilibrium_with": ["the phases into which the crystal would decompose, in its place", "elemental Sn", "solid SrO from the Materials Project", "solid Sr₂SnO₄ from the Materials Project"]}, "opposite_growth": {"chemical_potentials_from_elements_at_0_K_eV": {"O": -1.1}, "in_equilibrium_with": ["the phases into which the crystal would decompose, in its place", "O₂ gas at 1000 K and 1 bar"], "adds_to_formation_energy_eV": 2.2}, "unpaired_electrons": {"+2": 0, "+1": 1, "0": 0}, "capture_of_a_carrier": {"charge_before": 1, "captures": "hole", "zero_phonon_line_eV": 2.48, "relaxation_energy_eV": 0.96, "mean_phonon_energy_meV": 43, "huang_rhys_factor": 22.6, "classical_barrier_to_nonradiative_capture_eV": 0.6, "emission_peak_if_radiative_eV": 1.52, "emission_width_at_300_K_eV": 0.58}}, "ground_state": {"method": "r²SCAN", "program": "our DFT code", "energy_above_hull_meV_per_atom": 31, "magnetic_order": "none"}, "notes_on_the_results": {"notes": ["Aligned by the mean electrostatic potential, HSE06's valence-band top lies 0.79 eV below r²SCAN's, and its conduction-band bottom 0.28 eV above r²SCAN's, whose gap is 2.90 eV with the supercell's settings. These values leave out spin–orbit coupling, which hardly changes the ground state's gap. Unless it is said below, a deep level stays put while those edges move, so its depth changes by that edge's shift.", "At a charge of +2, its nearest Sn (at first 2.13 Å away) moves about 0.3 Å outwards, and its 4 nearest Sr (at first 2.57 Å away) move about 0.2 Å outwards. At a charge of +1, with one unpaired electron and 70% of the atoms' spin on one Sn and four O, its nearest Sn (at first 2.13 Å away) moves about 0.1 Å outwards, and its 4 nearest Sr (at first 2.57 Å away) move about 0.1 Å outwards. At a charge of 0, its nearest Sn (at first 2.13 Å away) moves about 0.15 Å inwards, and its 4 nearest Sr (at first 2.57 Å away) move about 0.1 Å outwards.", "These energies put the crystal 31 meV per atom above its competing phases of other formulas, so it is taken as level with them, which narrows the chemical potentials' range or fixes them.", "At a charge of +1 the defect can capture a hole from the valence-band top, which frees 2.48 eV. The atoms then move, by 2.7 amu^½ Å in mass-weighted distance, and give 0.96 eV to phonons, so the emission peaks at 1.52 eV. Of that relaxation, 0.39 eV is the correction for the cell's size, mostly for the ions' polarisation beyond it. The motion and its forces are only those within the cell. By the forces that set off that motion, the phonons' mean energy is 43 meV, and so the Huang–Rhys factor is 23. That makes the band 0.48 eV wide at half its height in the cold, and 0.58 eV at 300 K. The two states' parabolas cross 0.60 eV up, which is the classical barrier to capture without light. Any error in HSE06's gap passes into these energies. Stiff modes rule the phonons' mean energy, so the Huang–Rhys factor is a lower bound. The hole is taken from its band's edge, though by this method it first traps itself in this crystal, by 0.61 eV, which would lower the zero-phonon line by as much. In our tests in GaN, this method's emission peaks were 0.15 to 0.9 eV too low.", "No run was made at a negative charge, since the search stops where PBEsol shows no level of the defect's own for more electrons, so such a state isn't ruled out.", "O₂ is taken as no richer than at 1000 K and 1 bar, and all else is at 0 K. With the Fermi level less than 1.81 eV above the valence-band top its energy is below zero, so it would form until it had pushed the Fermi level back.", "HSE06 often makes so wide a gap too narrow, by a few tenths of an eV or, in the widest, by over 2 eV, so levels may lie further from one edge or both than is given, and one just inside the true gap may be missed. The edges' error also passes into the formation energies of charged states, and of those with a shallow or localised carrier."]}, "run_times": {"this_property": ["Our DFT code, r²SCAN single point (15 atoms, 4×4×4 k-mesh): 11 s on 4 vCPUs (Intel Xeon 6975P-C).", "Our DFT code, HSE06 single point (15 atoms, 4×4×4 k-mesh): 19 s on 16 vCPUs (Intel Xeon 6975P-C).", "Our DFT code, r²SCAN single point with band energies (15 atoms, 4×4×4 k-mesh, bands at 4 k-points): 7 s on 4 vCPUs (Intel Xeon Platinum 8488C).", "Our DFT code, r²SCAN DFPT Γ-point phonons, permittivity and Born charges with their ground state (15 atoms, 4×4×4 k-mesh, further k-points of its own for the field's response): 35 s on 16 vCPUs (AMD EPYC).", "pydefect, finite-size charge corrections, 9 runs: 2 to 3 s each on 4 vCPUs, summing to 22 s.", "Its runs, timed or not, include those on the perfect crystal, and any on an element, but not those behind its hull of competing phases."]}}